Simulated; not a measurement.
{"formula": "RbNaSb2O4", "space_group": "C2", "property": "band gap", "method": {"name": "HSE06, without phonons or spin–orbit coupling, but for the values that name the coupling", "program": "dft", "known_error": "In our tests on 31 oxides and halides of Zn, Cd, Ga, In, Ge, Sn or Sb, HSE06's gap was nearly always narrower than the measured one, by 0.55 eV on average."}, "notes": ["HSE06's band edges were sought on its k-mesh, at points where the ground state's bands lie at or near their edges, and where its own levels pointed to a narrower gap. So a place that symmetry doesn't fix is usually taken from those bands, and is only rough.", "The change that spin–orbit coupling makes to the gap is from HSE06 made self-consistent with it.", "Coordinates of k are in the reciprocal axes of the conventional cell."], "values": {"band_gap_eV": 3.28, "gap_type": "indirect", "valence_top_at": "near k = (0, 0.33, 0)", "conduction_bottom_at": "near k = (0.21, 1, 0.04)", "least_direct_gap_eV": 3.43, "least_direct_gap_at": "near k = (0.21, 1, 0.04)", "band_gap_with_spin_orbit_eV": 3.27, "least_direct_gap_with_spin_orbit_eV": 3.42}, "structure": {"cell": {"a": 7.524, "b": 9.846, "c": 5.51, "beta": 127.08}, "sites": [["Rb", "2a", 0, 0, 0], ["Na", "2b", 0, 0.2334, 0.5], ["Sb", "2a", 0, 0.5884, 0], ["Sb", "2b", 0, 0.759, 0.5], ["O", "4c", 0.1995, 0.6394, 0.4759], ["O", "4c", 0.1994, 0.713, 0.984]], "relaxed_in": "r²SCAN", "starting_structure": "a calculated one from the Open Quantum Materials Database"}, "ground_state": {"method": "r²SCAN", "program": "dft", "energy_above_hull_meV_per_atom": 29, "band_gap_eV": 2.65, "band_gap_with_spin_orbit_eV": 2.64, "magnetic_order": "none"}, "run_times": {"this_property": ["HSE06 single point with band energies, 2 runs (8 atoms): 13 s (60 k-points, bands at 4 k-points) and 15 s (3×3×3 k-mesh, bands at 2 k-points) on 16 vCPUs (Intel Xeon).", "HSE06+SOC single point with band energies (8 atoms, 3×3×3 k-mesh, bands at 2 k-points): 79 s on 16 vCPUs (Intel Xeon).", "Together these used 29 vCPU-minutes."]}}